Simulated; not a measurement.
{"formula": "Zr2Ni3CuAl2", "space_group": "P3m1", "property": "Bader charges", "method": {"name": "r²SCAN, with Bader's analysis of the density", "program": "our DFT code", "known_error": "In our tests on over 100 crystals, our DFT code's and VASP's mean charges of an element differed by 0.01 e in the median, and by about 0.3 e at most, in perchlorates, where our DFT code's match a calculation with all the electrons."}, "notes": ["Sites are numbered by element in the order of the structure's list, and are given only where an element's atoms differ by 0.05 e or more.", "A Bader charge is not an oxidation state: in a salt it's usually smaller, and in an alloy it also counts how the atoms share the space.", "Our own script averages the atoms' charges, and gives any maximum of the density on a bond between two like atoms of a non-metal or metalloid to those atoms.", "Electrons between the atoms, as in an electride, count as an atom's unless the density has a maximum there."], "values": {"mean_charges_e": {"Zr": 1.62, "Ni": -1.68, "Cu": -1.25, "Al": 1.52}, "charges_of_unlike_sites_e": {"Ni1": -1.64, "Ni2": -1.77, "Ni3": -1.63}, "mean_basin_volumes_Å3": {"Zr": 13.7, "Ni": 18.5, "Cu": 17.5, "Al": 8.4}}, "structure": {"cell": {"a": 4.11, "c": 8.026}, "sites": [["Zr", "1a", 0, 0, 0], ["Zr", "1b", "1/3", "2/3", 0.4875], ["Ni", "1a", 0, 0, 0.326], ["Ni", "1a", 0, 0, 0.6638], ["Ni", "1b", "1/3", "2/3", 0.156], ["Cu", "1b", "1/3", "2/3", 0.8265], ["Al", "1c", "2/3", "1/3", 0.244], ["Al", "1c", "2/3", "1/3", 0.7288]], "relaxed_in": "r²SCAN", "starting_structure": "a calculated one from the Open Quantum Materials Database"}, "ground_state": {"method": "r²SCAN", "program": "our DFT code", "energy_above_hull_meV_per_atom": 0, "magnetic_order": "none"}, "run_times": {"this_property": ["Our DFT code, r²SCAN single point with Bader charges (8 atoms, 882 k-points): 63 s on 4 vCPUs (AMD EPYC)."]}}